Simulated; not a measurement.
{"formula": "Zr2ON2", "space_group": "P1", "property": "surface energy and band edges", "of": {"face": "(0 1 -1)", "terminations": ["ZrO2, with N at 0.13 Å beneath it as cut", "O, with ZrO at 0.10 Å, O at 0.22 Å and Zr2N at 0.36 Å beneath it as cut"]}, "method": {"name": "r²SCAN on a slab", "program": "dft"}, "notes": ["The cut breaks 8.2 Zr–N (2.13 to 2.24 Å) and 8.2 Zr–O (2.16 to 2.30 Å) bonds per nm², for the two new faces together.", "The slab's two sides differ, so its energy and stress are their means, and any pair of numbers is in the order of the terminations.", "The slab is bare and stoichiometric. A learned potential (PET-OMat) chose its cut.", "The remaining notes are on the crystal's structure and ground state.", "The gap in r²SCAN is typically 20 to 30% too narrow, by our tests."], "caution": "Some of these results are doubtful; see the notes after them.", "values": {"mean_surface_energy_J_per_m2": null, "ionisation_energy_eV": null, "electron_affinity_eV": null}, "structure": {"cell": {"a": 8.772, "b": 8.777, "c": 8.796, "alpha": 109.43, "beta": 109.42, "gamma": 109.43}, "sites": [["Zr", "1a", 0, 0, 0], ["Zr", "1a", 0.0034, 0.5009, 0.4927], ["Zr", "1a", 0.0417, 0.7843, 0.3204], ["Zr", "1a", 0.2204, 0.7494, 0.0427], ["Zr", "1a", 0.2468, 0.0384, 0.7793], ["Zr", "1a", 0.255, 0.5306, 0.274], ["Zr", "1a", 0.2833, 0.3145, 0.5337], ["Zr", "1a", 0.4686, 0.2919, 0.2493], ["Zr", "1a", 0.5011, 0.0689, 0.5691], ["Zr", "1a", 0.5083, 0.5642, 0.0707], ["Zr", "1a", 0.5472, 0.7828, 0.8189], ["Zr", "1a", 0.7258, 0.2554, 0.0321], ["Zr", "1a", 0.7561, 0.5425, 0.7958], ["Zr", "1a", 0.7682, 0.0334, 0.2855], ["Zr", "1a", 0.7939, 0.8163, 0.5347], ["Zr", "1a", 0.9738, 0.2852, 0.7532], ["O", "1a", 0.2691, 0.9977, 0.0209], ["O", "1a", 0.2881, 0.5862, 0.5601], ["O", "1a", 0.4779, 0.9811, 0.7651], ["O", "1a", 0.4828, 0.814, 0.0487], ["O", "1a", 0.5336, 0.2929, 0.51], ["O", "1a", 0.7093, 0.0237, 0.5082], ["O", "1a", 0.7205, 0.2746, 0.3046], ["O", "1a", 0.9924, 0.5461, 0.7497], ["N", "1a", 0.0186, 0.7618, 0.5628], ["N", "1a", 0.0258, 0.2645, 0.5219], ["N", "1a", 0.0286, 0.0806, 0.7959], ["N", "1a", 0.2144, 0.2612, 0.255], ["N", "1a", 0.222, 0.4937, 0.0114], ["N", "1a", 0.2513, 0.0718, 0.5507], ["N", "1a", 0.3071, 0.8094, 0.3191], ["N", "1a", 0.4964, 0.303, 0.0142], ["N", "1a", 0.5145, 0.5245, 0.8152], ["N", "1a", 0.528, 0.5654, 0.3303], ["N", "1a", 0.7394, 0.7598, 0.7379], ["N", "1a", 0.7636, 0.3014, 0.8239], ["N", "1a", 0.7889, 0.7995, 0.2727], ["N", "1a", 0.7944, 0.0447, 0.0563], ["N", "1a", 0.9824, 0.4986, 0.2432], ["N", "1a", 0.984, 0.7709, 0.0531]], "relaxed_in": "r²SCAN", "starting_structure": "a calculated one from the Materials Project", "slab": {"atoms": 120, "thickness_A": 21.5, "surface_cell": {"a": 8.77, "b": 8.8, "gamma": 109.4}}}, "ground_state": {"method": "r²SCAN", "program": "dft", "energy_above_hull_meV_per_atom": 0, "magnetic_order": "none"}, "notes_on_the_results": {"notes": ["As cut, the slab has an electric field inside, from a polar cut or from charge that passes between its sides, and it wasn't relaxed. Another termination of this face needn't have one. Such a field tilts a slab's levels, and makes its energy depend on its thickness. So its figures are unreliable, and none is given as a value."], "on_the_method": {"known_error": "None applies, since it gives no value."}}, "run_times": {"this_property": ["The learned potential PET-OMat, first guess at the structure, which DFT may not use (40 atoms): 12 s on 4 vCPUs (AMD EPYC).", "The learned potential PET-OMat, screening and relaxations of candidate slabs, 7 runs: from 86 s (at most 128 atoms, 1 face) to 6.5 min (at most 128 atoms, 12 faces) on 16 vCPUs, summing to 19 min.", "r²SCAN single point, 27 runs: from 10 s (40 atoms, 36 k-points) to 13 min (120 atoms, 49 k-points, cell with vacuum) on 16 vCPUs, summing to 97 min.", "r²SCAN single point with band energies, 2 runs (40 atoms, bands at 1 k-point): 14 s (18 k-points) and 23 s (3×3×3 k-mesh) on 16 vCPUs (Intel Xeon).", "HSE06 single point with band energies (40 atoms, 3×3×3 k-mesh, bands at 2 k-points): 69 s on 32 vCPUs (AMD EPYC).", "Together these used 32 vCPU-hours.", "These runs were for 10 cuts of its faces together."]}}